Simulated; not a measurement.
{"material": "amorphous SiO₂/largely crystalline HfO₂ with an oxide layer of 75% Sr and 25% Y", "family": "dipole layers between amorphous silica and largely crystalline hafnia", "design": {"dopant": "Y", "codopant": "Sr", "share": 75}, "added_cations_1e14_per_cm2": {"Sr": 5.44, "Y": 1.81}, "method": "Learned potentials made this structure. NEP89 quenched the two films, and PET-MAD relaxed them, and then, with every mass set to 25 u, melted the middle of the stack at 5000 K, held it at 3200 K for 4.5 ps, cooled it to 1400 K in 9 ps and then to 100 K, and relaxed it. r²SCAN at 500 eV (PAW, Γ point, dipole correction) then relaxed it for up to 12 steps, towards 0.12 eV/Å. Atoms tagged 0 stayed where the potentials put them, and those tagged 2 moved as one body. The undoped stacks' and crystalline oxides' values were calculated beforehand in the DFT code, with the same PAW files. A threshold shift is the vacuum step of a blank, which is the same stack with a layer of HfO₂, less this stack's.", "check_against_measurements": "This method missed its check: for six elements, differences between mean shifts were 0.32 V off, where 0.25 was allowed and predicting no change gives 0.44. That supports a large change's direction, and not its size. The other quantities are unchecked. Measured with Sr alone, in other stacks: the most negative of five caps of unknown dose (Kirsch et al., Applied Physics Letters, 2008), whose shifts were 0.25 to 0.6 V in size (Sivasubramani et al., VLSI Symposium 2007). Measured with Y alone, in other stacks: −0.14 V for 0.1 nm of its oxide, and −0.22 V for 0.7 nm (Zheng et al., IEEE Transactions on Electron Devices, 2022).", "limits": "There is no silicon channel, gate metal or fixed charge, and the layer was put at the interface by hand. The potentials have no explicit long-range electrostatics. PET-MAD's energies favour large dipoles more than r²SCAN's do, so it probably exaggerates differences between layers. The slab's free faces can set its gap. The melt's height is fixed by an assumed volume for each oxide, which the added thickness mostly repeats.", "note": "This is one small glass. Its step scatters from glass to glass by 0.6 to 1.2 V, depending on the layer, so only the mean of many is a prediction. A state's shares are as the DFT code divides it among the atoms, and another division would give other shares.", "zero_of_the_shifts": "The blank only adds HfO₂ to HfO₂, which should shift nothing, yet its vacuum step lies 0.26 ± 0.05 V from that of the stack with no layer, for an unknown cause. So the zero of these shifts is unsure by about that much, and those from the blank were mostly more negative than the measured ones.", "threshold_shift_of_all_cells_V": {"mean": -1.021, "standard_error": 0.069, "cells": 126, "mean_from_the_stack_with_no_layer": -0.76}, "r2SCAN": {"vacuum_step_hafnia_less_silica_eV": -0.673, "slab_gap_eV": 3.97, "highest_filled_state_shares": {"Si": 0.0, "O": 0.95, "Hf": 0.02, "Sr": 0.03, "Y": 0.0}, "lowest_empty_state_shares": {"Si": 0.05, "O": 0.58, "Hf": 0.13, "Sr": 0.11, "Y": 0.13}, "threshold_shift_V": -0.178, "largest_force_left_eV_per_angstrom": 0.093, "dopants": {"Sr": {"effective_coordination_number": 5.31, "oxygen_bond_angstrom": 2.508, "share_of_its_oxygens_on_Si": 0.58, "share_of_its_oxygens_on_Hf": 0.46}, "Y": {"effective_coordination_number": 4.94, "oxygen_bond_angstrom": 2.26, "share_of_its_oxygens_on_Si": 0.5, "share_of_its_oxygens_on_Hf": 0.5}}, "Si_O_Si_bridges": 43, "oxygens_on_one_Si": 10, "O_O_bonds": 0}, "structure_from_the_learned_potentials": {"cell_angstrom": [10.5, 10.5, 29.0], "elements": "Si O Si O O O O O O Si O O O O Si Si O Si O Si O O O O Si O Si Si O O Si O O Si Si Si O O O Si O Si O O O Si Si Si Si O O O O O O O O O O O Si Si O O Si O O Si O O O O O O O Hf Hf O O Hf O O O Hf O O Hf O Hf O O Hf O Hf O O Hf Hf O O Hf O O Hf O O O O Hf Hf Hf O O O O O Hf O Hf O O O O O O O O Hf Hf O O O Hf Hf Hf O O O O O O Hf Hf O O Sr O Sr Y O Sr Sr O Sr O O Y O Sr O O", "tags": "00010100001101010001111001111001111101100101001000011001000111011110001111212111112121212121211111221211212122221112212222211211122122121222122211111111111111111", "positions_angstrom": [[9.522, 5.212, 6.365], [1.116, 10.161, 7.575], [8.882, 2.516, 6.358], [1.44, 10.3, 11.684], [2.77, 6.05, 5.532], [7.162, 10.482, 10.62], [8.828, 3.955, 5.581], [6.67, 3.954, 8.931], [2.35, 8.626, 5.65], [1.227, 9.735, 5.986], [10.017, 8.691, 12.455], [0.061, 9.28, 14.998], [7.623, 1.512, 6.091], [4.535, 8.263, 10.035], [9.323, 7.994, 6.304], [3.459, 4.424, 9.09], [2.025, 3.406, 5.27], [4.542, 7.228, 8.815], [2.175, 1.933, 7.321], [2.819, 0.499, 11.13], [9.707, 10.257, 10.237], [0.512, 1.771, 9.39], [2.917, 2.021, 11.631], [5.944, 7.46, 7.997], [6.15, 8.318, 6.617], [4.089, 10.21, 11.704], [9.78, 8.241, 14.069], [9.744, 7.468, 9.422], [2.795, 0.42, 9.506], [8.635, 5.38, 7.732], [1.447, 2.0, 5.863], [8.899, 1.752, 11.456], [6.305, 2.318, 10.902], [4.283, 6.965, 13.831], [10.002, 2.533, 10.51], [2.098, 3.424, 11.584], [1.71, 0.561, 5.142], [4.298, 3.086, 9.373], [3.636, 7.708, 12.435], [3.375, 7.465, 6.101], [9.518, 6.581, 5.522], [7.341, 1.272, 11.626], [7.717, 8.217, 6.197], [4.357, 5.74, 9.425], [3.365, 7.484, 7.726], [2.111, 4.739, 6.246], [0.202, 9.403, 11.164], [8.258, 4.146, 8.708], [6.875, 0.624, 7.257], [3.033, 4.495, 7.542], [9.944, 7.774, 7.811], [5.37, 5.85, 13.422], [0.519, 3.082, 11.632], [5.924, 9.937, 6.709], [8.842, 2.826, 7.956], [8.292, 8.26, 9.69], [4.935, 7.755, 5.645], [0.576, 4.932, 6.744], [10.242, 9.147, 5.616], [0.62, 8.206, 10.137], [8.254, 9.873, 9.621], [5.83, 2.65, 9.395], [5.98, 1.523, 8.249], [9.623, 6.211, 10.357], [4.668, 8.684, 11.598], [9.09, 3.815, 10.059], [8.178, 8.131, 14.29], [1.67, 0.915, 8.473], [10.326, 1.927, 5.986], [8.086, 10.448, 8.102], [2.255, 4.315, 10.175], [2.94, 6.462, 14.563], [6.101, 8.575, 12.271], [6.948, 4.102, 19.011], [1.382, 4.698, 23.853], [9.878, 4.91, 15.046], [8.387, 6.142, 22.323], [1.054, 5.258, 16.511], [8.552, 4.849, 16.551], [10.228, 7.892, 19.785], [3.138, 5.858, 18.311], [10.124, 6.656, 18.209], [6.63, 2.307, 21.847], [10.313, 2.14, 19.537], [1.376, 2.254, 23.79], [6.612, 6.48, 18.035], [3.131, 3.55, 23.429], [1.353, 6.274, 20.199], [6.632, 3.557, 23.433], [1.683, 3.195, 18.871], [4.885, 9.948, 23.85], [3.12, 1.926, 19.625], [10.129, 7.55, 21.832], [3.172, 7.653, 19.536], [9.917, 1.095, 17.923], [1.357, 1.052, 20.245], [8.125, 0.153, 18.068], [4.679, 9.905, 17.647], [6.635, 10.277, 22.036], [8.388, 9.954, 23.847], [6.383, 2.381, 19.821], [3.135, 5.021, 22.038], [1.452, 8.729, 19.44], [6.603, 7.879, 19.572], [10.132, 10.276, 22.026], [4.546, 3.442, 19.474], [3.13, 2.3, 21.842], [9.846, 4.079, 19.117], [4.885, 0.891, 22.327], [10.135, 8.803, 23.416], [1.383, 0.888, 22.315], [10.124, 2.304, 21.836], [5.056, 8.027, 14.815], [5.008, 6.382, 20.114], [8.316, 6.538, 20.186], [8.383, 2.262, 23.799], [4.885, 6.139, 22.326], [6.47, 1.385, 18.078], [3.137, 8.802, 23.42], [6.645, 7.555, 21.841], [3.139, 7.548, 21.837], [3.137, 10.273, 22.029], [4.879, 4.7, 23.858], [4.819, 8.899, 19.656], [8.622, 9.069, 19.379], [1.385, 7.506, 23.785], [4.914, 1.067, 20.294], [1.173, 5.099, 18.482], [8.43, 5.363, 18.469], [8.395, 7.511, 23.798], [6.634, 5.027, 22.044], [7.906, 0.595, 16.039], [8.383, 0.895, 22.321], [1.384, 6.134, 22.319], [5.048, 5.038, 18.404], [4.878, 2.257, 23.803], [8.304, 1.378, 20.008], [4.89, 7.507, 23.796], [8.384, 4.705, 23.854], [10.134, 5.021, 22.033], [3.437, 8.413, 17.578], [6.64, 8.804, 23.426], [10.131, 3.551, 23.425], [1.386, 9.948, 23.84], [0.323, 3.257, 14.771], [1.651, 7.698, 16.138], [8.347, 5.036, 13.836], [6.709, 6.076, 15.415], [6.474, 9.592, 14.313], [7.048, 0.985, 13.176], [7.514, 6.376, 12.034], [1.377, 6.427, 12.025], [3.468, 0.912, 18.019], [2.767, 4.147, 15.126], [0.019, 6.775, 14.197], [5.185, 4.112, 16.567], [6.231, 2.068, 16.062], [5.137, 0.285, 15.802], [9.916, 1.112, 14.852], [2.456, 4.391, 12.766], [6.624, 9.188, 17.877]]}, "structure_after_r2SCAN": {"cell_angstrom": [10.5, 10.5, 29.0], "elements": "Si O Si O O O O O O Si O O O O Si Si O Si O Si O O O O Si O Si Si O O Si O O Si Si Si O O O Si O Si O O O Si Si Si Si O O O O O O O O O O O Si Si O O Si O O Si O O O O O O O Hf Hf O O Hf O O O Hf O O Hf O Hf O O Hf O Hf O O Hf Hf O O Hf O O Hf O O O O Hf Hf Hf O O O O O Hf O Hf O O O O O O O O Hf Hf O O O Hf Hf Hf O O O O O O Hf Hf O O Sr O Sr Y O Sr Sr O Sr O O Y O Sr O O", "tags": "00010100001101010001111001111001111101100101001000011001000111011110001111212111112121212121211111221211212122221112212222211211122122121222122211111111111111111", "positions_angstrom": [[9.522, 5.212, 6.365], [1.116, 10.161, 7.575], [8.882, 2.516, 6.358], [1.528, 10.329, 11.677], [2.77, 6.05, 5.532], [7.196, 10.518, 10.608], [8.828, 3.955, 5.581], [6.67, 3.954, 8.931], [2.35, 8.626, 5.65], [1.227, 9.735, 5.986], [10.127, 8.687, 12.366], [0.21, 9.029, 14.926], [7.623, 1.512, 6.091], [4.528, 8.297, 9.996], [9.323, 7.994, 6.304], [3.454, 4.426, 9.08], [2.025, 3.406, 5.27], [4.542, 7.228, 8.815], [2.175, 1.933, 7.321], [2.894, 0.53, 11.102], [9.755, 10.311, 10.235], [0.517, 1.795, 9.361], [2.957, 2.052, 11.6], [5.944, 7.46, 7.997], [6.15, 8.318, 6.617], [4.191, 10.266, 11.642], [9.942, 8.065, 13.915], [9.859, 7.526, 9.416], [2.819, 0.434, 9.481], [8.635, 5.38, 7.732], [1.447, 2.0, 5.863], [8.858, 1.81, 11.387], [6.253, 2.326, 10.895], [4.514, 6.893, 13.666], [9.999, 2.562, 10.485], [2.094, 3.427, 11.542], [1.71, 0.561, 5.142], [4.29, 3.09, 9.339], [3.757, 7.785, 12.422], [3.375, 7.465, 6.101], [9.518, 6.581, 5.522], [7.322, 1.319, 11.613], [7.717, 8.217, 6.197], [4.341, 5.749, 9.432], [3.365, 7.484, 7.726], [2.111, 4.739, 6.246], [0.293, 9.459, 11.119], [8.258, 4.146, 8.708], [6.875, 0.624, 7.257], [3.033, 4.495, 7.542], [9.944, 7.774, 7.811], [5.554, 5.835, 13.038], [0.53, 3.066, 11.602], [5.924, 9.937, 6.709], [8.842, 2.826, 7.956], [8.392, 8.281, 9.735], [4.935, 7.755, 5.645], [0.576, 4.932, 6.744], [10.242, 9.147, 5.616], [0.732, 8.321, 10.039], [8.302, 9.9, 9.634], [5.818, 2.655, 9.384], [5.98, 1.523, 8.249], [9.857, 6.243, 10.31], [4.77, 8.738, 11.545], [9.12, 3.882, 10.041], [8.352, 7.878, 14.106], [1.67, 0.915, 8.473], [10.326, 1.927, 5.986], [8.086, 10.448, 8.102], [2.228, 4.314, 10.124], [3.252, 6.308, 14.455], [6.234, 8.603, 12.129], [7.082, 4.08, 18.678], [1.527, 4.648, 23.409], [10.096, 4.688, 14.677], [8.532, 6.093, 21.879], [1.196, 5.108, 16.147], [8.76, 4.589, 16.189], [10.38, 7.802, 19.348], [3.283, 5.792, 17.871], [10.267, 6.561, 17.773], [6.775, 2.257, 21.403], [10.46, 2.088, 19.164], [1.52, 2.205, 23.346], [6.801, 6.407, 17.591], [3.276, 3.5, 22.986], [1.501, 6.217, 19.774], [6.777, 3.507, 22.99], [1.803, 3.109, 18.441], [5.03, 9.899, 23.406], [3.256, 1.872, 19.184], [10.274, 7.5, 21.388], [3.34, 7.59, 19.118], [10.092, 1.008, 17.555], [1.507, 0.987, 19.816], [8.261, 0.072, 17.718], [4.832, 9.916, 17.339], [6.78, 10.227, 21.592], [8.533, 9.905, 23.404], [6.517, 2.319, 19.364], [3.28, 4.971, 21.594], [1.593, 8.641, 18.976], [6.765, 7.799, 19.151], [10.276, 10.226, 21.582], [4.679, 3.373, 19.021], [3.275, 2.25, 21.398], [9.995, 4.019, 18.776], [5.03, 0.842, 21.884], [10.28, 8.754, 22.972], [1.528, 0.839, 21.871], [10.268, 2.254, 21.392], [5.364, 7.856, 14.68], [5.162, 6.312, 19.67], [8.474, 6.469, 19.755], [8.528, 2.212, 23.355], [5.03, 6.09, 21.882], [6.672, 1.377, 17.604], [3.281, 8.752, 22.976], [6.79, 7.505, 21.397], [3.283, 7.499, 21.393], [3.282, 10.223, 21.585], [5.024, 4.651, 23.414], [4.98, 8.826, 19.289], [8.776, 8.987, 18.988], [1.529, 7.457, 23.341], [5.054, 0.978, 19.807], [1.309, 5.01, 18.103], [8.583, 5.27, 18.053], [8.539, 7.461, 23.354], [6.779, 4.978, 21.6], [8.156, 0.385, 15.675], [8.528, 0.846, 21.877], [1.529, 6.085, 21.875], [5.217, 4.971, 17.974], [5.023, 2.208, 23.359], [8.446, 1.307, 19.594], [5.035, 7.458, 23.352], [8.529, 4.656, 23.41], [10.278, 4.972, 21.59], [3.619, 8.415, 17.209], [6.785, 8.755, 22.982], [10.275, 3.501, 22.982], [1.531, 9.899, 23.396], [0.568, 3.042, 14.514], [1.844, 7.509, 15.9], [8.554, 4.831, 13.481], [6.925, 5.837, 15.049], [6.734, 9.442, 14.201], [6.982, 1.06, 13.158], [7.719, 6.344, 11.829], [1.587, 6.473, 11.813], [3.526, 0.896, 17.542], [3.005, 4.002, 14.948], [0.216, 6.618, 13.898], [5.421, 3.998, 16.167], [6.532, 1.943, 15.469], [5.334, 0.204, 15.474], [10.505, 0.893, 15.181], [2.486, 4.431, 12.673], [6.771, 9.148, 17.505]]}, "run_times": ["melt and quench of 2 cells with the learned potential PET-MAD, 64 runs (161 atoms): 2,506 to 7,075 s each on 4 vCPUs (AMD EPYC, Intel Xeon).", "r²SCAN relaxation, 128 runs (161 atoms): 135 to 1,122 s each on 16 vCPUs (AMD EPYC, Intel Xeon).", "HSE06 single point, 4 runs (161 atoms): 545 to 1,214 s each on 16 vCPUs (AMD EPYC, Intel Xeon)."]}